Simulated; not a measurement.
{"formula": "CsSrVSe4", "space_group": "P2_1/m", "property": "relaxed structure and formation energy", "method": {"name": "r²SCAN+rVV10", "program": "dft"}, "notes": ["A learned potential took the relaxation's first steps, and DFT finished it. No distortion of lower symmetry was looked for, except any that an order of spins or orbitals brings, so the crystal may be unstable against one.", "The hull is built from a list of measured and predicted phases of these elements, in the same method. Most of those were relaxed by a learned potential and then loosely by DFT, which in a few left the potential's cell as it was.", "In our tests the cohesive energies of 22 transition metals missed by 0.4 eV per atom on average, and a compound carries its elements' errors in proportion.", "A label such as Se1 counts that element's sites, in the structure's order.", "Our list of phases has no other structure of this formula, so none was compared.", "The gap in r²SCAN+rVV10 is typically 20 to 30% too narrow, by our tests."], "structure": {"cell": {"a": 6.677, "b": 7.067, "c": 9.96, "beta": 110.24}, "sites": [["Cs", "2e", 0.1964, 0.25, 0.42], ["Sr", "2e", 0.2799, 0.25, 0.9661], ["V", "2e", 0.6824, 0.25, 0.8113], ["Se", "2e", 0.8723, 0.25, 0.0493], ["Se", "2e", 0.893, 0.25, 0.676], ["Se", "4f", 0.4625, 0.5058, 0.7616]], "relaxed_in": "r²SCAN+rVV10", "before_relaxation": {"source": "a calculated one from the Alexandria database", "space_group": "P2_1/m", "cell": {"a": 7.013, "b": 7.174, "c": 9.984, "beta": 108.12}, "sites": [["Cs", "2e", 0.2218, 0.25, 0.4301], ["Sr", "2e", 0.2695, 0.25, 0.9586], ["V", "2e", 0.6993, 0.25, 0.8233], ["Se", "2e", 0.8822, 0.25, 0.0563], ["Se", "2e", 0.8995, 0.25, 0.6805], ["Se", "4f", 0.4884, 0.5038, 0.7776]]}}, "values": {"formation_energy_eV_per_atom": -1.447, "energy_above_hull_meV_per_atom": 0, "cohesive_energy_eV_per_atom": 4.08, "band_gap_eV": 1.22, "gap_is_direct": false, "least_direct_gap_eV": 1.36, "density_g_per_cm3": 4.42, "volume_Å3_per_atom": 31.5, "magnetic_order": "none", "dimensions_of_bonding": 3, "is_polar": false, "nearest_neighbours_Å": {"V–Se": 2.26, "Sr–Se": 3.11, "Cs–Se": 3.58}, "neighbours": {"Cs": "11 Se (8 at 3.58 to 3.78 and 3 at 4.46 to 4.48 Å) and 3 V (1 at 4.12 and 2 at 4.44 Å)", "Sr": "9 Se (6 at 3.11 to 3.26 and 3 at 3.67 to 3.75 Å) and 2 V at 3.53 and 3.75 Å", "V": "4 Se (1 at 2.26 and 3 at 2.27 Å) [VSe₄ tetrahedron, angles 105 to 113°]", "Se1": "1 V at 2.27 Å, 4 Sr (1 at 3.11, 2 at 3.67 and 1 at 3.75 Å) and 1 Cs at 3.58 Å", "Se2": "1 V at 2.26 Å, 1 Sr at 3.14 Å and 3 Cs (2 at 3.66 and 1 at 3.77 Å)", "Se3": "1 V at 2.27 Å, 2 Sr at 3.17 and 3.26 Å and 3 Cs (1 at 3.72, 1 at 3.78 and 1 at 4.48 Å)"}, "lowest_mixture_of_other_formulas": [{"formula": "Cs3VSe4", "space_group": "Pnma", "share_of_atoms": 0.381, "formation_energy_eV_per_atom": -1.328, "structure_is_from": "Alexandria"}, {"formula": "SrSe", "space_group": "Fm-3m", "share_of_atoms": 0.286, "formation_energy_eV_per_atom": -2.388, "structure_is_from": "the Materials Project"}, {"formula": "V5Se8", "space_group": "C2/m", "share_of_atoms": 0.171, "formation_energy_eV_per_atom": -0.987, "structure_is_from": "the Materials Project"}, {"formula": "V2Se9", "space_group": "C2/c", "share_of_atoms": 0.163, "formation_energy_eV_per_atom": -0.471, "structure_is_from": "the Materials Project"}], "energy_above_that_mixture_meV_per_atom": -14}, "notes_on_the_results": {"notes": ["Through its 9 Se, Sr shares faces with 2 Sr and 1 V, edges with 2 Sr and 3 V, and corners with 4 Sr. Through its 4 Se, V shares a face with 1 Sr, and edges with 3 Sr. That count leaves out Cs.", "The formation energy is relative to bcc Cs, fcc Sr (ferromagnetic in r²SCAN+rVV10, unlike the real metal; the moments lower that metal by about 8 meV per Sr atom), bcc V and trigonal Se.", "No moments survive from a start with parallel spins.", "The band gap is indirect, from the zone-boundary point k = (0.5, 0, −0.5) to Γ. The least direct gap lies at a point near k = (0.25, 0, −0.13). Here k is in the reciprocal axes of the conventional cell."], "on_the_method": {"known_error": "On compounds with a large volume per atom in our tests, it missed measured formation enthalpies by 0.06 eV per atom and volumes by 1.7% on average. Its competing phases and elements may have used any of our builds. Put on one zero, their energies agreed within 0.13 meV per atom in nine of ten, but about one magnetic run in fifty ended in another state."}}, "run_times": {"relaxation_and_ground_state": ["The learned potential PET-OMat, first guess at the structure, which DFT may not use (14 atoms): 13 s on 4 vCPUs (AMD EPYC).", "r²SCAN+rVV10 single point (14 atoms, 24 k-points, spin-polarised): 30 s on 4 vCPUs (Intel Xeon).", "r²SCAN+rVV10 single point (14 atoms, 90 k-points): 12 s on 16 vCPUs (Intel Xeon).", "r²SCAN+rVV10 relaxation (14 atoms, 24 k-points, 7 steps): 16 s on 16 vCPUs (Intel Xeon).", "r²SCAN+rVV10 single point with band energies, 2 runs (14 atoms, 24 k-points): 19 s (bands at 30 k-points) and 29 s (bands at 85 k-points) on 16 vCPUs (Intel Xeon).", "Together these used 23 vCPU-minutes."]}}